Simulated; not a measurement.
{"formula": "ScCu8Ga3", "space_group": "P3m1", "property": "orbital make-up of the electronic states", "method": {"name": "r²SCAN, with Löwdin's projections of the states", "program": "our DFT code", "known_error": "In our tests on 61 crystals, our DFT code and VASP agreed within 0.05 eV on a centre and 1 point on a share nine times in ten, but another choice of orbitals often changes a share by 10 to 60% of itself, and typically moves a centre by 0.1 eV, or by 0.3 for an early metal's d and 0.7 for a metal's p."}, "notes": ["Our DFT code projects the states on free atoms' orbitals, made orthogonal by Löwdin's method, and our own script averages over energy, so counts and shares are approximate.", "A shell's centre is the mean energy of the middle 80% of its filled states, over all its element's atoms, and its marks are the means around their 10% and 90% points. Its count includes its share of the bonds, so a formally empty shell has one too.", "Energies are from the Fermi level, and states are counted down to −12 eV, or −17 for Sc 3d, Ga 4s and Ga 4p. A shell may have gaps between its marks, so its centre is a mean and needn't be a level. Weight in a distant band can pull a mark far out, and the centre too.", "Densities of states are of both spins, and are converged to about 5%, except beside narrow peaks and in dips. Those at the Fermi level are averaged over about 0.1 eV, so beside a steep edge they take in its tail.", "The rest of the states lies in shells that aren't named, such as most elements' outer s, or in no orbital, as between the atoms. Most metals' empty p shells aren't projected on, so their neighbours' counts and shares take in part of that weight.", "The d shell of Sc is wide enough to take in part of the neighbours' states, so its weight in the filled states and at the Fermi level can be too high."], "values": {"filled_shells": {"Sc 3d": {"electrons_per_atom": 1.9, "centre_eV": -2.61, "lower_mark_eV": -5.8, "upper_mark_eV": -0.4}, "Cu 3d": {"electrons_per_atom": 9.7, "centre_eV": -3.34, "lower_mark_eV": -4.7, "upper_mark_eV": -2.0}, "Ga 4s": {"electrons_per_atom": 1.3, "centre_eV": -6.4, "lower_mark_eV": -9.7, "upper_mark_eV": -1.4}, "Ga 4p": {"electrons_per_atom": 2.6, "centre_eV": -3.78, "lower_mark_eV": -7.7, "upper_mark_eV": -0.6}}, "states_at_the_fermi_level_per_eV_per_atom": 0.23, "mean_states_per_eV_per_atom_in_ranges_from_the_fermi_level": {"−1.5 to 0 eV": 0.4, "−0.3 to 0 eV": 0.22, "0 to 0.3 eV": 0.24, "0 to 1.5 eV": 0.39}, "shares_at_the_fermi_level_percent": {"Ga 4p": 27, "Cu 3d": 21, "Sc 3d": 16, "Ga 4s": 10, "the rest": 27}, "states_at_the_fermi_level_per_eV_per_atom_of_its_element": {"Sc 3d": 0.43, "Cu 3d": 0.071, "Ga 4s": 0.094, "Ga 4p": 0.24}}, "structure": {"cell": {"a": 4.866, "c": 7.813}, "sites": [["Sc", "1a", 0, 0, 0], ["Cu", "1b", "1/3", "2/3", 0.0715], ["Cu", "1b", "1/3", "2/3", 0.569], ["Cu", "3d", 0.1632, 0.8368, 0.3232], ["Cu", "3d", 0.503, 0.497, 0.814], ["Ga", "1a", 0, 0, 0.6241], ["Ga", "1c", "2/3", "1/3", 0.1307], ["Ga", "1c", "2/3", "1/3", 0.5085]], "relaxed_in": "r²SCAN", "starting_structure": "a calculated one from the Alexandria database"}, "ground_state": {"method": "r²SCAN", "program": "our DFT code", "energy_above_hull_meV_per_atom": 104, "magnetic_order": "none"}, "notes_on_the_results": {"notes": ["Within 1.5 eV of the Fermi level the density of states, per eV and atom and averaged over about 0.1 eV, is highest (0.75) at the upper end of that range. Within 1.5 eV of the Fermi level it is lowest (0.22) at −0.05 eV."]}, "run_times": {"this_property": ["Our DFT code, r²SCAN single point with density of states (12 atoms, 405 k-points, 2,304-point k-mesh for the density of states): 95 s on 16 vCPUs (Intel Xeon)."]}}